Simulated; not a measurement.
{"step": "WOCl4* + B* → WOCl3* + BCl*", "face": "W(110)", "about": "Part of a network of reactions for the thermal atomic layer deposition of W on itself. The slab was cut from the crystal at rev-vdW-DF2's lattice (a = 3.172 Å), and is 6.7 Å thick, with its lowest 50% of atoms held. In rev-vdW-DF2's tests of this slab with Cl, CO and an adatom, a finer k-mesh than the energies' moved an energy of adsorption by up to 0.04 eV (2.1%), a wider cell (where the site was the same) by 0.010 eV (0.5%), and more held layers by 0.02 eV (0.8%), where the percentages are of those energies' mean size.", "method": "Plane-wave PAW DFT in our DFT code. rev-vdW-DF2 made the structures and vibrations, from starts that learned potentials proposed, and r²SCAN+rVV10, optB88-vdW and RPBE are single points on those structures. optB88-vdW is close kin to rev-vdW-DF2, so their agreement shows little, and RPBE has no dispersion, so it binds large fragments too weakly. A star marks what is adsorbed. Each fragment is alone in its cell on a clean face, where a film that grows is crowded and rough. Energies are electronic, with no zero-point energy unless they say so. The slab is W64, with its lowest 32 atoms held, in a cell of 1.14 nm² by 25 Å, with a dipole correction. Its k-mesh is 3×3 for structures and 3×3 for energies, which are extrapolated from a Gaussian smearing of 0.2 eV. Each energy had a search for lower electronic states. rev-vdW-DF2's also tested for a magnet, and the other methods have spin only where it found one. Wavenumbers are with the slab held still, so by the reduced mass the stretch of a bond to one of its atoms is too low, by up to about half where that atom is much the lighter. Reactants and products are each at their lowest found, and apart, from runs that aren't among those timed here. For a metal complex that any cycle doses, a whole silane, H2, O2, O3 and N2O, that is only among the forms in which it lands from the gas. Atoms count as bonded within 1.22 times the sum of their covalent radii plus 0.1 Å, and hollows of different stacking aren't told apart.", "search": "The learned potential PET-MAD began 18 scans and 40 guesses with the bonds half made, and refined the lowest, which it also tried at 24 other places. Another learned potential climbed from 32 copies of the lowest tops. A second search began from a low pose of WOCl4* that DFT had relaxed. DFT tried 3 of the lowest paths, and a lower one may exist. Moves between sites and conformers are taken to be faster than the step. One calculator jumped between all these structures, which is the likely cause of any warning on its trajectory's energy.", "known_errors": ["Against 15 barriers of small molecules on Ru, Rh, Ir and NiAl, derived from measurements (three are those of functionals that match molecular beams, one of them RPBE), the mean absolute error was 0.41 eV (46% of the mean size) in rev-vdW-DF2, 0.50 (55%) in r²SCAN+rVV10, 0.35 (39%) in optB88-vdW and 0.16 (18%) in RPBE. On average rev-vdW-DF2 put the 7 from the gas 0.56 eV (77%) too low, the 5 splittings on the surface 0.29 eV (31%) too low and the 3 recombinations 0.28 eV (22%) too high. In rev-vdW-DF2, 29 differences between them of over 0.2 eV (0.87 on average) were 58% off, and 86% had the right sign. So rev-vdW-DF2 missed our pass mark (0.2 eV and 25%, with differences under 50% off and 85% right in sign). RPBE met it. Trends between faces are barely tested. No measured case had a halogen, a precursor or a large ligand, or was on Mo or a silicide.", "In all 26 whole reactions that were checked against tabulated enthalpies (of metal halides, carbonyls and RuO₄), all four methods put the way from the gaseous precursor to the film too far uphill, by a mean 1.6 to 1.9 eV a molecule (47% to 57% of the mean size). Their spread doesn't show this error, and how it's shared among the steps is unknown.", "A random 162 steps were searched again on PET-MAD alone, about three times as hard and from another seed. In rev-vdW-DF2 its top was over 0.1 eV lower (about 14% of a typical barrier) in 24, and that much higher in 11. Only 10 of the lower ones were converged saddles that lead to the products, and those were at most 0.5 eV lower.", "As a test of the program alone, VASP made r²SCAN+rVV10 single points on the same structures for 1099 steps of smaller fragments without spin. Its barriers differed from our DFT code's by a mean 0.004 eV (0.6% of their mean size), and by at most 0.03."], "outcome": "The top is a saddle that was converged on DFT's forces, with a negative curvature along its mode. DFT relaxations from its two sides gave the structures before and after it. Those could stop at 0.05 eV/Å, so either may be a shelf and no true minimum.", "top_above_the_reactants_eV": {"rev-vdW-DF2": 0.63, "r²SCAN+rVV10": 0.73, "optB88-vdW": 0.64, "RPBE": 0.67, "range": "0.10 eV, 15% of their mean size (0.10 eV without RPBE)"}, "reaction_energy_eV": {"rev-vdW-DF2": -0.66, "r²SCAN+rVV10": -0.52, "optB88-vdW": -0.71, "RPBE": -1.11, "range": "0.59 eV, 79% of their mean size (0.19 eV without RPBE)", "signs": "agree"}, "rates": {"about": "By transition-state theory, at kT/h over the highest in free energy of the top and the two sides, with no tunnelling, diffusion or count of equivalent paths. Where two fragments meet, a constant is per site, and is to be multiplied by both coverages. The adsorbate's atoms vibrate harmonically on a rigid slab, with imaginary modes and those under 50 cm⁻¹ raised to that, which understates the entropy of what is loosely bound.", "°C": [200, 300, 400], "forward": {"rev-vdW-DF2_zero_point_change_to_the_top_eV": -0.02, "rev-vdW-DF2_prefactor_over_the_top_at_300_°C_per_s": "4.0e+12", "log10_rate_constant_per_s": {"rev-vdW-DF2": [6.0, 7.2, 8.0], "r²SCAN+rVV10": [5.0, 6.4, 7.3], "optB88-vdW": [5.9, 7.1, 7.9], "RPBE": [5.6, 6.9, 7.7], "range": [1.0, 0.8, 0.7], "range_without_RPBE": [1.0, 0.8, 0.7]}}, "backward": {"rev-vdW-DF2_zero_point_change_to_the_top_eV": -0.02, "rev-vdW-DF2_prefactor_over_the_top_at_300_°C_per_s": "7.3e+11", "log10_rate_constant_per_s": {"rev-vdW-DF2": [-1.7, 0.7, 2.4], "r²SCAN+rVV10": [-1.2, 1.1, 2.7], "optB88-vdW": [-2.4, 0.1, 1.8], "RPBE": [-6.9, -3.6, -1.3], "range": [5.7, 4.7, 4.0], "range_without_RPBE": [1.2, 1.0, 0.9]}}}, "in_rev-vdW-DF2": {"apart": {"WOCl4*": "W to 4 W; Cl to 1 W (×3); O to 3 W", "B*": "B to 4 W", "WOCl3*": "W to 4 W; Cl to 1 W (×2); O to 1 W", "BCl*": "B to 4 W"}, "along_the_path": {"before": {"eV_against_the_top_on_the_structures_mesh": -0.26, "parting_W1–Cl3_Å": 2.43, "forming_Cl3–B7_Å": 2.99, "bonded": "W to 4 W; Cl to 1 W (×3); O to 3 W; B to 4 W"}, "top": {"eV_against_the_top_on_the_structures_mesh": 0.0, "parting_W1–Cl3_Å": 2.77, "forming_Cl3–B7_Å": 2.27, "bonded": "W to 4 W; Cl to 1 W (×3); O to 3 W; B to 4 W"}, "after": {"eV_against_the_top_on_the_structures_mesh": -0.71, "parting_W1–Cl3_Å": 4.53, "forming_Cl3–B7_Å": 1.77, "bonded": "W to 4 W; Cl to 1 W (×2); O to 3 W; B to 4 W"}}, "at_the_top": {"bonds_to_the_slab_Å": {"W1–W(s)": [2.58, 2.88, 2.89, 3.17], "Cl2–W(s)": [2.49], "Cl3–W(s)": [2.58], "Cl4–W(s)": [2.46], "O6–W(s)": [2.08, 2.1, 2.25], "B7–W(s)": [2.12, 2.15, 2.42, 2.47]}, "own_bonds_Å": {"W1–Cl2": 2.42, "W1–Cl3": 2.77, "W1–Cl4": 2.47, "W1–Cl5": 2.32, "W1–O6": 2.06, "Cl3–B7": 2.27}, "bader_charge_e": -2.36, "bader_charges_e": {"W1": 1.31, "Cl2": -0.53, "Cl3": -0.47, "Cl4": -0.53, "Cl5": -0.5, "O6": -1.13, "B7": -0.52}, "work_function_eV": {"clean": 5.02, "with_it": 5.35}, "d_band_centre_of_the_bonded_atoms_when_clean_eV": 0.0, "largest_move_of_a_slab_atom_Å": 0.25, "wavenumbers_cm-1": "208i 35 62 73 97 118 132 136 161 186 199 219 258 265 275 313 344 473 497 503 567", "structure_Å": "W1 0.00 0.00 2.18; Cl2 1.26 2.04 2.56; Cl3 2.53 -0.95 2.76; Cl4 -1.85 1.59 2.60; Cl5 -0.78 -1.05 4.10; O6 0.25 -1.88 1.37; B7 3.70 -2.20 1.26; W(s) -0.96 -0.89 -0.04; W(s) -1.75 1.67 0.14; W(s) 1.93 -0.90 0.25; W(s) 1.01 1.74 0.10; W(s) 0.05 -3.50 0.07; W(s) 2.77 -3.60 -0.04; W(s) 5.49 -3.44 0.11; W(s) 4.69 -0.81 -0.03"}}, "run_times": ["a search for a fragment's poses with the learned potential PET-MAD (70 atoms): 774 s on 16 vCPUs (AMD EPYC).", "a search for a step's saddles with the learned potential PET-MAD, 2 runs (71 atoms): 782 to 1,258 s each on 16 vCPUs (AMD EPYC, Intel Xeon).", "rev-vdW-DF2 search for a saddle and its ends in our DFT code, with the learned potential PET-MAD choosing the steps, 3 runs (71 atoms): 875 to 3,463 s each on 16 vCPUs (AMD EPYC, Intel Xeon).", "rev-vdW-DF2 relaxation of a slab in our DFT code (64 atoms): 78 s on 16 vCPUs (Intel Xeon).", "rev-vdW-DF2 single point on a slab in our DFT code, with a search for lower electronic states, 3 runs (64 to 71 atoms): 122 to 982 s each on 16 vCPUs (AMD EPYC, Intel Xeon).", "r²SCAN+rVV10 single point on a slab in our DFT code, with a search for lower electronic states, 2 runs (64 to 71 atoms): 151 to 297 s each on 16 vCPUs (AMD EPYC).", "optB88-vdW single point on a slab in our DFT code, with a search for lower electronic states, 2 runs (64 to 71 atoms): 45 to 92 s each on 16 vCPUs (AMD EPYC).", "RPBE single point on a slab in our DFT code, with a search for lower electronic states, 2 runs (64 to 71 atoms): 29 to 53 s each on 16 vCPUs (AMD EPYC).", "searches for saddles and their ends with a learned potential, and not DFT (71 atoms): 18 s on one shared H100.", "rev-vdW-DF2 force constants of an adsorbate by finite differences in our DFT code, 2 runs (71 atoms): 597 to 1,459 s each on 16 vCPUs (AMD EPYC, Intel Xeon)."]}